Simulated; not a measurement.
{"formula": "La2YBi3", "space_group": "Immm", "property": "plasma frequency and Fermi velocity", "method": {"name": "r²SCAN+rVV10", "program": "The DFT code and BoltzTraP2 26.3.1", "known_error": "In our tests on 28 metals, its plasma frequencies missed the measured ones by 13% in the median and were mostly too high, most of all in the magnets Fe and FeSn, at 1.7 and 2.6 times the measured."}, "notes": ["BoltzTraP2 interpolated the bands from 438 irreducible k-points. The sums over the Fermi surface are at 300 K, without spin–orbit coupling. The plasma frequency is Drude's, unscreened. All electrons are taken to have one mean free path λ, which isn't calculated. Correlations that make electrons heavier are left out."], "caution": "Some of these results are doubtful; see the notes after them.", "structure": {"cell": {"a": 4.609, "b": 6.534, "c": 13.803}, "sites": [["La", "4i", 0, 0, 0.3318], ["Y", "2a", 0, 0, 0], ["Bi", "2d", 0.5, 0, 0.5], ["Bi", "4j", 0.5, 0, 0.1598]], "relaxed_in": "r²SCAN+rVV10", "starting_structure": "a calculated one from the Alexandria database"}, "values": {"plasma_frequency_eV": 1.39, "rms_fermi_velocity_1e5_m_per_s": 5.12, "resistivity_times_mean_free_path_1e-16_ohm_m2": 133, "lowest_plasma_frequency_eV": 1.38, "highest_plasma_frequency_eV": 1.41, "resistivity_times_mean_free_path_along_best_axis_1e-16_ohm_m2": 131, "resistivity_times_mean_free_path_along_worst_axis_1e-16_ohm_m2": 135}, "ground_state": {"method": "r²SCAN+rVV10", "program": "dft", "energy_above_hull_meV_per_atom": 14, "magnetic_order": "none"}, "notes_on_the_results": {"notes": ["The plasma frequency is 1.41 eV along a, 1.38 along b and 1.38 along c, with a root mean square of 1.39. On their own k-mesh, these sums have 0.098 states per eV and atom at the Fermi level.", "The resistivity times λ is 131 × 10⁻¹⁶ Ω m² along a, 134 along b and 135 along c, with a harmonic mean of 133.", "In this method it has few carriers, whose number rests on a slight overlap of the bands, so these figures are only rough.", "The remaining notes are on the crystal's structure and ground state.", "Another structure of this formula, one from OQMD in space group P-3m1, lies 9 meV per atom below the crystal.", "Spin–orbit coupling takes the ground state's density of states at the Fermi level from 0.10 to 0.16 per eV per atom."]}, "run_times": {"this_property": ["r²SCAN+rVV10 single point with band energies (6 atoms, 192 k-points, bands at 66 k-points): 26 s on 4 vCPUs (Intel Xeon).", "r²SCAN+rVV10 single point with band energies, 4 runs (6 atoms, 192 k-points): from 9 s (bands at 159 k-points) to 17 s (bands at 320 k-points) on 16 vCPUs (Intel Xeon), summing to 57 s.", "BoltzTraP2, band interpolation and Boltzmann transport, 3 runs (6 atoms, 5 bands): from 3 s (159 irreducible k-points) to 4 s (438 irreducible k-points) on 4 vCPUs (Intel Xeon), summing to 11 s.", "Together these used 18 vCPU-minutes."]}}